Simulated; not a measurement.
{"material": "amorphous Nb₀.₆P₀.₄O₂.₅ on GaN", "family": "amorphous insulators on GaN and silicon carbide", "design": {"channel": "GaN", "host": "Nb", "guest": "P", "share": 0.4, "nitrogen": 0}, "what": "one periodic stack of amorphous Nb₀.₆P₀.₄O₂.₅ and GaN(0001), with two interfaces", "formula": "Ga120Nb18H18N120O84P12", "method": "Quenched from the melt with the learned potential PET-MAD, and partly relaxed in r²SCAN with the channel's inner planes held. The barriers use this stack's line-up, HSE06 edges for the channel, and dielectric-dependent PBE0 edges for the vibrating glass. The channel is two mirrored halves, whose backs are capped with hydrogen and face each other across a gap.", "check_against_measurements": {"summary": "Barriers for holes were compared with 18 photoemission values from three groups, mostly of simple oxides on GaN. A change of insulator within one group's values was 0.63 eV off, against 1.03 eV for predicting no change, but among the metal oxides alone it was hardly better than predicting no change. Barriers for electrons failed the same check (1.6 eV off, no better than no change), and oxynitrides, the interface's own dipole and the other properties are unchecked.", "properties": {"barrier for holes": {"bar": "missed, with an error in a change of 0.63 eV, where 0.5 was allowed and predicting no change gives 1.03", "least_change_taken_as_resolved": "0.65 eV"}}, "failed": {"barrier for electrons": "an error in a change of 1.63 eV, against a bar of 0.50 and 1.60 for predicting no change"}}, "known_limit": "Against 12 measured cases on GaN and SiC, ten of this method's conduction edges were within about 0.8 eV, as often high as low. MgO's was about 3 eV too low, and that of an oxide of Al and Ti 1.5 eV too high. So a change in the barrier for electrons between insulators was no better than predicting none.", "caveats": ["By our own rule, a cell is partly crystallised if its cations' strongest Bragg peak is over half a perfect crystal's. Glassy ones have 0.15 to 0.4 of it, and some lie between.", "The hybrid's gaps of these glasses can miss those of real films by about 2 eV either way. Silica's is 9.9 eV against a measured 8.9 (Afanas'ev and Stesmans, 2000), and MgO's barriers on GaN are 2.3 eV for holes and 0.1 for electrons, against a measured 1.2 and 2.8 (Supardan and colleagues, 2019)."], "quench_ps": 14.1, "partly_crystallised": false, "strongest_bragg_peak_of_the_cations": 0.261, "barriers_ev": {"electrons": 1.536, "holes": 1.075}, "r2scan_gap_at_one_k_point_ev": 1.889, "largest_force_left_ev_angstrom": 0.489, "structure_from_learned_potential": {"lattice_angstrom": [[9.567, 5.524, 0.0], [-9.567, 5.524, 0.0], [0.0, 0.0, 48.166]], "sites_fractional": [["Ga", 0.9933, 0.4994, 0.5847], ["Ga", 0.1695, 0.8331, 0.5827], ["Ga", 0.9972, 0.0036, 0.5849], ["Ga", 0.1654, 0.3355, 0.5804], ["Ga", 0.327, 0.663, 0.5803], ["Ga", 0.3247, 0.1617, 0.5808], ["Ga", 0.4955, 0.4976, 0.5809], ["Ga", 0.6565, 0.8266, 0.5841], ["Ga", 0.4987, 0.0032, 0.5799], ["Ga", 0.6681, 0.3347, 0.5807], ["Ga", 0.8314, 0.6671, 0.5817], ["Ga", 0.8362, 0.1699, 0.5846], ["N", 0.1599, 0.6629, 0.5694], ["N", 0.3302, 0.9986, 0.5679], ["N", 0.1611, 0.1649, 0.5682], ["N", 0.3318, 0.4992, 0.5671], ["N", 0.4956, 0.8337, 0.5692], ["N", 0.4958, 0.3296, 0.5699], ["N", 0.6644, 0.6661, 0.5692], ["N", 0.8252, 0.9952, 0.5712], ["N", 0.6702, 0.1679, 0.5688], ["N", 0.8319, 0.5021, 0.5685], ["N", 0.0019, 0.8373, 0.5712], ["N", 0.9972, 0.3374, 0.5693], ["Ga", 0.1649, 0.6654, 0.5288], ["Ga", 0.3325, 0.9994, 0.5279], ["Ga", 0.1652, 0.166, 0.5283], ["Ga", 0.3329, 0.4995, 0.5276], ["Ga", 0.5001, 0.8333, 0.5285], ["Ga", 0.4994, 0.3328, 0.5285], ["Ga", 0.6667, 0.6672, 0.5286], ["Ga", 0.8322, 0.9995, 0.5298], ["Ga", 0.6685, 0.1671, 0.5285], ["Ga", 0.8342, 0.5006, 0.5284], ["Ga", 0.0009, 0.8349, 0.5295], ["Ga", 0.999, 0.3342, 0.529], ["N", 0.0, 0.5, 0.5153], ["N", 0.1667, 0.8333, 0.5153], ["N", 0.0, 0.0, 0.5153], ["N", 0.1667, 0.3333, 0.5153], ["N", 0.3333, 0.6667, 0.5153], ["N", 0.3333, 0.1667, 0.5153], ["N", 0.5, 0.5, 0.5153], ["N", 0.6667, 0.8333, 0.5153], ["N", 0.5, 0.0, 0.5153], ["N", 0.6667, 0.3333, 0.5153], ["N", 0.8333, 0.6667, 0.5153], ["N", 0.8333, 0.1667, 0.5153], ["Ga", 0.0, 0.5, 0.4747], ["Ga", 0.1667, 0.8333, 0.4747], ["Ga", 0.0, 0.0, 0.4747], ["Ga", 0.1667, 0.3333, 0.4747], ["Ga", 0.3333, 0.6667, 0.4747], ["Ga", 0.3333, 0.1667, 0.4747], ["Ga", 0.5, 0.5, 0.4747], ["Ga", 0.6667, 0.8333, 0.4747], ["Ga", 0.5, 0.0, 0.4747], ["Ga", 0.6667, 0.3333, 0.4747], ["Ga", 0.8333, 0.6667, 0.4747], ["Ga", 0.8333, 0.1667, 0.4747], ["N", 0.1667, 0.6667, 0.4614], ["N", 0.3333, 1.0, 0.4614], ["N", 0.1667, 0.1667, 0.4614], ["N", 0.3333, 0.5, 0.4614], ["N", 0.5, 0.8333, 0.4614], ["N", 0.5, 0.3333, 0.4614], ["N", 0.6667, 0.6667, 0.4614], ["N", 0.8333, 1.0, 0.4614], ["N", 0.6667, 0.1667, 0.4614], ["N", 0.8333, 0.5, 0.4614], ["N", 0.0, 0.8333, 0.4614], ["N", 1.0, 0.3333, 0.4614], ["Ga", 0.1667, 0.6667, 0.4208], ["Ga", 0.3333, 1.0, 0.4208], ["Ga", 0.1667, 0.1667, 0.4208], ["Ga", 0.3333, 0.5, 0.4208], ["Ga", 0.5, 0.8333, 0.4208], ["Ga", 0.5, 0.3333, 0.4208], ["Ga", 0.6667, 0.6667, 0.4208], ["Ga", 0.8333, 1.0, 0.4208], ["Ga", 0.6667, 0.1667, 0.4208], ["Ga", 0.8333, 0.5, 0.4208], ["Ga", 0.0, 0.8333, 0.4208], ["Ga", 1.0, 0.3333, 0.4208], ["N", 0.0, 0.5, 0.4075], ["N", 0.1667, 0.8333, 0.4075], ["N", 0.0, 0.0, 0.4075], ["N", 0.1667, 0.3333, 0.4075], ["N", 0.3333, 0.6667, 0.4075], ["N", 0.3333, 0.1667, 0.4075], ["N", 0.5, 0.5, 0.4075], ["N", 0.6667, 0.8333, 0.4075], ["N", 0.5, 0.0, 0.4075], ["N", 0.6667, 0.3333, 0.4075], ["N", 0.8333, 0.6667, 0.4075], ["N", 0.8333, 0.1667, 0.4075], ["Ga", 0.0, 0.5, 0.3668], ["Ga", 0.1667, 0.8333, 0.3668], ["Ga", 0.0, 0.0, 0.3668], ["Ga", 0.1667, 0.3333, 0.3668], ["Ga", 0.3333, 0.6667, 0.3668], ["Ga", 0.3333, 0.1667, 0.3668], ["Ga", 0.5, 0.5, 0.3668], ["Ga", 0.6667, 0.8333, 0.3668], ["Ga", 0.5, 0.0, 0.3668], ["Ga", 0.6667, 0.3333, 0.3668], ["Ga", 0.8333, 0.6667, 0.3668], ["Ga", 0.8333, 0.1667, 0.3668], ["N", 0.1667, 0.6667, 0.3535], ["N", 0.3333, 1.0, 0.3535], ["N", 0.1667, 0.1667, 0.3535], ["N", 0.3333, 0.5, 0.3535], ["N", 0.5, 0.8333, 0.3535], ["N", 0.5, 0.3333, 0.3535], ["N", 0.6667, 0.6667, 0.3535], ["N", 0.8333, 1.0, 0.3535], ["N", 0.6667, 0.1667, 0.3535], ["N", 0.8333, 0.5, 0.3535], ["N", 0.0, 0.8333, 0.3535], ["N", 1.0, 0.3333, 0.3535], ["H", 0.3333, 1.0, 0.3324], ["H", 0.1667, 0.1667, 0.3324], ["H", 0.3333, 0.5, 0.3324], ["H", 0.5, 0.8333, 0.3324], ["H", 0.6667, 0.6667, 0.3324], ["H", 0.6667, 0.1667, 0.3324], ["H", 0.8333, 0.5, 0.3324], ["H", 0.0, 0.8333, 0.3324], ["H", 1.0, 0.3333, 0.3324], ["Ga", 0.9983, 0.501, 0.0015], ["Ga", 0.1675, 0.8359, 0.0012], ["Ga", 0.9976, 0.9987, 0.001], ["Ga", 0.1651, 0.3349, 0.0019], ["Ga", 0.3288, 0.6656, 0.9995], ["Ga", 0.3322, 0.1718, 0.9989], ["Ga", 0.4985, 0.5011, 0.0002], ["Ga", 0.6662, 0.8392, 0.9993], ["Ga", 0.4989, 0.0014, 0.003], ["Ga", 0.6674, 0.3296, 0.0014], ["Ga", 0.8329, 0.6655, 0.9975], ["Ga", 0.8343, 0.166, 0.0017], ["N", 0.1645, 0.6672, 0.0138], ["N", 0.3319, 0.0061, 0.0133], ["N", 0.1643, 0.1659, 0.0135], ["N", 0.3331, 0.5028, 0.0139], ["N", 0.4961, 0.8302, 0.0134], ["N", 0.5014, 0.3345, 0.0128], ["N", 0.6671, 0.6699, 0.011], ["N", 0.8326, 0.9997, 0.0143], ["N", 0.6681, 0.1642, 0.0152], ["N", 0.8315, 0.5017, 0.0134], ["N", 0.9974, 0.8313, 0.0126], ["N", 0.9997, 0.3349, 0.0142], ["Ga", 0.1669, 0.6666, 0.0541], ["Ga", 0.3329, 0.0014, 0.054], ["Ga", 0.1666, 0.1663, 0.054], ["Ga", 0.3337, 0.5011, 0.0541], ["Ga", 0.4996, 0.8321, 0.0539], ["Ga", 0.5, 0.3332, 0.0537], ["Ga", 0.6673, 0.6674, 0.0529], ["Ga", 0.833, 0.9998, 0.0543], ["Ga", 0.6673, 0.1666, 0.0549], ["Ga", 0.8332, 0.5009, 0.0538], ["Ga", 0.9991, 0.8324, 0.0535], ["Ga", 0.0001, 0.3336, 0.0545], ["N", 0.0, 0.5, 0.0672], ["N", 0.1667, 0.8333, 0.0672], ["N", 0.0, 0.0, 0.0672], ["N", 0.1667, 0.3333, 0.0672], ["N", 0.3333, 0.6667, 0.0672], ["N", 0.3333, 0.1667, 0.0672], ["N", 0.5, 0.5, 0.0672], ["N", 0.6667, 0.8333, 0.0672], ["N", 0.5, 0.0, 0.0672], ["N", 0.6667, 0.3333, 0.0672], ["N", 0.8333, 0.6667, 0.0672], ["N", 0.8333, 0.1667, 0.0672], ["Ga", 0.0, 0.5, 0.1078], ["Ga", 0.1667, 0.8333, 0.1078], ["Ga", 0.0, 0.0, 0.1078], ["Ga", 0.1667, 0.3333, 0.1078], ["Ga", 0.3333, 0.6667, 0.1078], ["Ga", 0.3333, 0.1667, 0.1078], ["Ga", 0.5, 0.5, 0.1078], ["Ga", 0.6667, 0.8333, 0.1078], ["Ga", 0.5, 0.0, 0.1078], ["Ga", 0.6667, 0.3333, 0.1078], ["Ga", 0.8333, 0.6667, 0.1078], ["Ga", 0.8333, 0.1667, 0.1078], ["N", 0.1667, 0.6667, 0.1211], ["N", 0.3333, 1.0, 0.1211], ["N", 0.1667, 0.1667, 0.1211], ["N", 0.3333, 0.5, 0.1211], ["N", 0.5, 0.8333, 0.1211], ["N", 0.5, 0.3333, 0.1211], ["N", 0.6667, 0.6667, 0.1211], ["N", 0.8333, 1.0, 0.1211], ["N", 0.6667, 0.1667, 0.1211], ["N", 0.8333, 0.5, 0.1211], ["N", 0.0, 0.8333, 0.1211], ["N", 1.0, 0.3333, 0.1211], ["Ga", 0.1667, 0.6667, 0.1618], ["Ga", 0.3333, 1.0, 0.1618], ["Ga", 0.1667, 0.1667, 0.1618], ["Ga", 0.3333, 0.5, 0.1618], ["Ga", 0.5, 0.8333, 0.1618], ["Ga", 0.5, 0.3333, 0.1618], ["Ga", 0.6667, 0.6667, 0.1618], ["Ga", 0.8333, 1.0, 0.1618], ["Ga", 0.6667, 0.1667, 0.1618], ["Ga", 0.8333, 0.5, 0.1618], ["Ga", 0.0, 0.8333, 0.1618], ["Ga", 1.0, 0.3333, 0.1618], ["N", 0.0, 0.5, 0.1751], ["N", 0.1667, 0.8333, 0.1751], ["N", 0.0, 0.0, 0.1751], ["N", 0.1667, 0.3333, 0.1751], ["N", 0.3333, 0.6667, 0.1751], ["N", 0.3333, 0.1667, 0.1751], ["N", 0.5, 0.5, 0.1751], ["N", 0.6667, 0.8333, 0.1751], ["N", 0.5, 0.0, 0.1751], ["N", 0.6667, 0.3333, 0.1751], ["N", 0.8333, 0.6667, 0.1751], ["N", 0.8333, 0.1667, 0.1751], ["Ga", 0.0, 0.5, 0.2157], ["Ga", 0.1667, 0.8333, 0.2157], ["Ga", 0.0, 0.0, 0.2157], ["Ga", 0.1667, 0.3333, 0.2157], ["Ga", 0.3333, 0.6667, 0.2157], ["Ga", 0.3333, 0.1667, 0.2157], ["Ga", 0.5, 0.5, 0.2157], ["Ga", 0.6667, 0.8333, 0.2157], ["Ga", 0.5, 0.0, 0.2157], ["Ga", 0.6667, 0.3333, 0.2157], ["Ga", 0.8333, 0.6667, 0.2157], ["Ga", 0.8333, 0.1667, 0.2157], ["N", 0.1667, 0.6667, 0.229], ["N", 0.3333, 1.0, 0.229], ["N", 0.1667, 0.1667, 0.229], ["N", 0.3333, 0.5, 0.229], ["N", 0.5, 0.8333, 0.229], ["N", 0.5, 0.3333, 0.229], ["N", 0.6667, 0.6667, 0.229], ["N", 0.8333, 1.0, 0.229], ["N", 0.6667, 0.1667, 0.229], ["N", 0.8333, 0.5, 0.229], ["N", 0.0, 0.8333, 0.229], ["N", 1.0, 0.3333, 0.229], ["H", 0.3333, 1.0, 0.2502], ["H", 0.1667, 0.1667, 0.2502], ["H", 0.3333, 0.5, 0.2502], ["H", 0.5, 0.8333, 0.2502], ["H", 0.6667, 0.6667, 0.2502], ["H", 0.6667, 0.1667, 0.2502], ["H", 0.8333, 0.5, 0.2502], ["H", 0.0, 0.8333, 0.2502], ["H", 1.0, 0.3333, 0.2502], ["O", 0.2154, 0.9547, 0.6602], ["O", 0.5373, 0.2635, 0.7169], ["O", 0.0738, 0.0871, 0.7576], ["O", 0.6521, 0.0995, 0.6642], ["O", 0.991, 0.4813, 0.9627], ["O", 0.7153, 0.0331, 0.7107], ["O", 0.4649, 0.0192, 0.7054], ["Nb", 0.8524, 0.332, 0.943], ["O", 0.6863, 0.8511, 0.6745], ["P", 0.226, 0.822, 0.651], ["O", 0.7341, 0.4585, 0.6699], ["O", 0.9687, 0.9875, 0.9628], ["Nb", 0.8802, 0.0361, 0.9369], ["O", 0.8895, 0.8565, 0.7753], ["O", 0.1836, 0.836, 0.9632], ["O", 0.3854, 0.9307, 0.7798], ["O", 0.223, 0.0193, 0.7877], ["Nb", 0.8365, 0.6087, 0.9213], ["O", 0.4725, 0.5595, 0.8175], ["P", 0.4946, 0.1211, 0.7288], ["O", 0.1801, 0.1547, 0.6617], ["O", 0.3504, 0.0754, 0.7438], ["O", 0.6459, 0.6518, 0.7027], ["Nb", 0.9171, 0.8511, 0.8131], ["O", 0.3615, 0.6877, 0.8544], ["P", 0.2704, 0.9434, 0.7648], ["O", 0.9691, 0.3532, 0.9115], ["O", 0.6775, 0.892, 0.962], ["O", 0.3612, 0.8378, 0.6626], ["O", 0.8729, 0.643, 0.879], ["Nb", 0.6393, 0.459, 0.7054], ["O", 0.3727, 0.873, 0.9195], ["O", 0.193, 0.3476, 0.9637], ["O", 0.216, 0.5841, 0.8973], ["O", 0.4605, 0.4768, 0.9622], ["O", 0.9313, 0.6852, 0.818], ["O", 0.9421, 0.159, 0.7291], ["O", 0.3399, 0.5341, 0.7092], ["O", 0.4747, 0.7943, 0.7145], ["O", 0.7796, 0.5276, 0.7266], ["O", 0.3324, 0.6337, 0.6179], ["Nb", 0.8901, 0.5923, 0.6477], ["O", 0.1539, 0.8212, 0.7525], ["O", 0.3039, 0.6712, 0.9611], ["O", 0.324, 0.2145, 0.9609], ["O", 0.7715, 0.0369, 0.7742], ["O", 0.0272, 0.1579, 0.9161], ["Nb", 0.4965, 0.6505, 0.7358], ["O", 0.7023, 0.2998, 0.9658], ["O", 0.2673, 0.2655, 0.7871], ["O", 0.0364, 0.89, 0.8492], ["O", 0.6662, 0.6223, 0.9122], ["O", 0.8775, 0.1831, 0.963], ["Nb", 0.026, 0.1948, 0.6417], ["P", 0.1495, 0.1118, 0.7847], ["O", 0.0516, 0.0638, 0.8097], ["P", 0.3247, 0.3491, 0.9516], ["Nb", 0.8541, 0.9722, 0.7481], ["O", 0.8442, 0.3008, 0.7039], ["Nb", 0.0147, 0.7157, 0.8542], ["O", 0.6225, 0.7377, 0.8717], ["O", 0.8506, 0.7444, 0.6706], ["O", 0.0909, 0.57, 0.8506], ["O", 0.7963, 0.8781, 0.9101], ["O", 0.6831, 0.338, 0.6189], ["O", 0.2757, 0.1076, 0.6175], ["Nb", 0.5558, 0.9183, 0.6866], ["O", 0.2102, 0.7878, 0.8727], ["O", 0.8307, 0.662, 0.62], ["O", 0.1581, 0.3242, 0.6177], ["O", 0.9887, 0.0316, 0.6224], ["O", 0.1961, 0.3907, 0.6692], ["O", 0.5123, 0.4787, 0.743], ["O", 0.5053, 0.0051, 0.9654], ["O", 0.9237, 0.1524, 0.6774], ["O", 0.5033, 0.0483, 0.6171], ["O", 0.5351, 0.7557, 0.9174], ["Nb", 0.5973, 0.0252, 0.786], ["O", 0.6645, 0.8025, 0.7481], ["O", 0.7722, 0.4241, 0.919], ["O", 0.8733, 0.1942, 0.6221], ["O", 0.8295, 0.6474, 0.9591], ["O", 0.7118, 0.0778, 0.922], ["P", 0.4605, 0.632, 0.6296], ["O", 0.6428, 0.1512, 0.8103], ["Nb", 0.2134, 0.7354, 0.9368], ["P", 0.8613, 0.1775, 0.7045], ["O", 0.8633, 0.8878, 0.7117], ["O", 0.2188, 0.8174, 0.6193], ["O", 0.5761, 0.4146, 0.7934], ["O", 0.0881, 0.7036, 0.663], ["O", 0.0327, 0.6796, 0.9208], ["P", 0.2231, 0.6549, 0.8683], ["O", 0.4348, 0.4074, 0.6831], ["O", 0.5423, 0.8572, 0.8108], ["O", 0.9619, 0.5163, 0.6226], ["O", 0.4266, 0.1869, 0.6591], ["O", 0.407, 0.6009, 0.7688], ["P", 0.7684, 0.7874, 0.6889], ["O", 0.3104, 0.3625, 0.9201], ["O", 0.593, 0.7708, 0.6215], ["O", 0.4365, 0.6149, 0.6615], ["O", 0.5949, 0.1251, 0.7507], ["Nb", 0.4458, 0.4403, 0.7819], ["P", 0.2715, 0.108, 0.6491], ["Nb", 0.5852, 0.1864, 0.6424], ["O", 0.1479, 0.3308, 0.8678], ["Nb", 0.5386, 0.7261, 0.8342], ["O", 0.7446, 0.8058, 0.8256], ["P", 0.652, 0.7466, 0.9027], ["Nb", 0.1413, 0.3608, 0.902], ["O", 0.4766, 0.509, 0.6191], ["P", 0.3391, 0.4677, 0.6811], ["Nb", 0.5553, 0.929, 0.9372]]}, "structure_after_r2scan": {"lattice_angstrom": [[9.567, 5.524, 0.0], [-9.567, 5.524, 0.0], [0.0, 0.0, 48.166]], "sites_fractional": [["Ga", 0.994, 0.4986, 0.585], ["Ga", 0.1708, 0.8323, 0.5828], ["Ga", 0.9984, 0.0022, 0.5845], ["Ga", 0.1662, 0.3349, 0.5805], ["Ga", 0.3285, 0.6628, 0.5811], ["Ga", 0.3262, 0.162, 0.5808], ["Ga", 0.4969, 0.4976, 0.5811], ["Ga", 0.6586, 0.8269, 0.5838], ["Ga", 0.4994, 0.0021, 0.5801], ["Ga", 0.6683, 0.3334, 0.5812], ["Ga", 0.8326, 0.6661, 0.5824], ["Ga", 0.8376, 0.1686, 0.5845], ["N", 0.1615, 0.662, 0.5696], ["N", 0.3314, 0.9986, 0.5681], ["N", 0.1625, 0.1647, 0.5682], ["N", 0.333, 0.4992, 0.5673], ["N", 0.4966, 0.8328, 0.5692], ["N", 0.4971, 0.3299, 0.5698], ["N", 0.6663, 0.6659, 0.5692], ["N", 0.8269, 0.9948, 0.5709], ["N", 0.6712, 0.1674, 0.5689], ["N", 0.8324, 0.5009, 0.5688], ["N", 0.0031, 0.8359, 0.5712], ["N", 0.9983, 0.337, 0.5693], ["Ga", 0.1651, 0.6652, 0.529], ["Ga", 0.3327, 0.9994, 0.5281], ["Ga", 0.1655, 0.1661, 0.5284], ["Ga", 0.3331, 0.4997, 0.5278], ["Ga", 0.5, 0.8331, 0.5287], ["Ga", 0.4996, 0.333, 0.5287], ["Ga", 0.6671, 0.6672, 0.5288], ["Ga", 0.8323, 0.9994, 0.5298], ["Ga", 0.6685, 0.1671, 0.5287], ["Ga", 0.8342, 0.5005, 0.5287], ["Ga", 0.0009, 0.8345, 0.5296], ["Ga", 0.9992, 0.3343, 0.5291], ["N", 0.0, 0.5, 0.5153], ["N", 0.1667, 0.8333, 0.5153], ["N", 0.0, 0.0, 0.5153], ["N", 0.1667, 0.3333, 0.5153], ["N", 0.3333, 0.6667, 0.5153], ["N", 0.3333, 0.1667, 0.5153], ["N", 0.5, 0.5, 0.5153], ["N", 0.6667, 0.8333, 0.5153], ["N", 0.5, 0.0, 0.5153], ["N", 0.6667, 0.3333, 0.5153], ["N", 0.8333, 0.6667, 0.5153], ["N", 0.8333, 0.1667, 0.5153], ["Ga", 0.0, 0.5, 0.4747], ["Ga", 0.1667, 0.8333, 0.4747], ["Ga", 0.0, 0.0, 0.4747], ["Ga", 0.1667, 0.3333, 0.4747], ["Ga", 0.3333, 0.6667, 0.4747], ["Ga", 0.3333, 0.1667, 0.4747], ["Ga", 0.5, 0.5, 0.4747], ["Ga", 0.6667, 0.8333, 0.4747], ["Ga", 0.5, 0.0, 0.4747], ["Ga", 0.6667, 0.3333, 0.4747], ["Ga", 0.8333, 0.6667, 0.4747], ["Ga", 0.8333, 0.1667, 0.4747], ["N", 0.1667, 0.6667, 0.4614], ["N", 0.3333, 1.0, 0.4614], ["N", 0.1667, 0.1667, 0.4614], ["N", 0.3333, 0.5, 0.4614], ["N", 0.5, 0.8333, 0.4614], ["N", 0.5, 0.3333, 0.4614], ["N", 0.6667, 0.6667, 0.4614], ["N", 0.8333, 1.0, 0.4614], ["N", 0.6667, 0.1667, 0.4614], ["N", 0.8333, 0.5, 0.4614], ["N", 0.0, 0.8333, 0.4614], ["N", 1.0, 0.3333, 0.4614], ["Ga", 0.1667, 0.6667, 0.4208], ["Ga", 0.3333, 1.0, 0.4208], ["Ga", 0.1667, 0.1667, 0.4208], ["Ga", 0.3333, 0.5, 0.4208], ["Ga", 0.5, 0.8333, 0.4208], ["Ga", 0.5, 0.3333, 0.4208], ["Ga", 0.6667, 0.6667, 0.4208], ["Ga", 0.8333, 1.0, 0.4208], ["Ga", 0.6667, 0.1667, 0.4208], ["Ga", 0.8333, 0.5, 0.4208], ["Ga", 0.0, 0.8333, 0.4208], ["Ga", 1.0, 0.3333, 0.4208], ["N", 0.0, 0.5, 0.4075], ["N", 0.1667, 0.8333, 0.4075], ["N", 0.0, 0.0, 0.4075], ["N", 0.1667, 0.3333, 0.4075], ["N", 0.3333, 0.6667, 0.4075], ["N", 0.3333, 0.1667, 0.4075], ["N", 0.5, 0.5, 0.4075], ["N", 0.6667, 0.8333, 0.4075], ["N", 0.5, 0.0, 0.4075], ["N", 0.6667, 0.3333, 0.4075], ["N", 0.8333, 0.6667, 0.4075], ["N", 0.8333, 0.1667, 0.4075], ["Ga", 0.0, 0.5, 0.3668], ["Ga", 0.1667, 0.8333, 0.3668], ["Ga", 0.0, 0.0, 0.3668], ["Ga", 0.1667, 0.3333, 0.3668], ["Ga", 0.3333, 0.6667, 0.3668], ["Ga", 0.3333, 0.1667, 0.3668], ["Ga", 0.5, 0.5, 0.3668], ["Ga", 0.6667, 0.8333, 0.3668], ["Ga", 0.5, 0.0, 0.3668], ["Ga", 0.6667, 0.3333, 0.3668], ["Ga", 0.8333, 0.6667, 0.3668], ["Ga", 0.8333, 0.1667, 0.3668], ["N", 0.1667, 0.6667, 0.3535], ["N", 0.3333, 1.0, 0.3535], ["N", 0.1667, 0.1667, 0.3535], ["N", 0.3333, 0.5, 0.3535], ["N", 0.5, 0.8333, 0.3535], ["N", 0.5, 0.3333, 0.3535], ["N", 0.6667, 0.6667, 0.3535], ["N", 0.8333, 1.0, 0.3535], ["N", 0.6667, 0.1667, 0.3535], ["N", 0.8333, 0.5, 0.3535], ["N", 0.0, 0.8333, 0.3535], ["N", 1.0, 0.3333, 0.3535], ["H", 0.3333, 1.0, 0.3324], ["H", 0.1667, 0.1667, 0.3324], ["H", 0.3333, 0.5, 0.3324], ["H", 0.5, 0.8333, 0.3324], ["H", 0.6667, 0.6667, 0.3324], ["H", 0.6667, 0.1667, 0.3324], ["H", 0.8333, 0.5, 0.3324], ["H", 0.0, 0.8333, 0.3324], ["H", 1.0, 0.3333, 0.3324], ["Ga", 0.9992, 0.4998, 0.001], ["Ga", 0.1699, 0.8364, 0.0008], ["Ga", 0.0004, 0.9989, 0.0013], ["Ga", 0.1675, 0.3354, 0.0014], ["Ga", 0.3307, 0.6656, 0.9994], ["Ga", 0.3347, 0.1725, 0.9988], ["Ga", 0.5011, 0.5018, 0.0], ["Ga", 0.669, 0.8407, 0.9991], ["Ga", 0.5015, 0.0021, 0.0027], ["Ga", 0.67, 0.3299, 0.0003], ["Ga", 0.8365, 0.6665, 0.9966], ["Ga", 0.8379, 0.1674, 0.0016], ["N", 0.1661, 0.6673, 0.0134], ["N", 0.3345, 0.0068, 0.0132], ["N", 0.1671, 0.167, 0.0135], ["N", 0.3356, 0.5033, 0.0138], ["N", 0.4983, 0.8309, 0.0132], ["N", 0.5043, 0.3351, 0.0127], ["N", 0.6703, 0.6709, 0.0107], ["N", 0.8353, 0.0005, 0.0144], ["N", 0.671, 0.1653, 0.0149], ["N", 0.8331, 0.5019, 0.013], ["N", 0.0002, 0.8312, 0.0127], ["N", 0.0031, 0.3359, 0.0143], ["Ga", 0.1668, 0.6666, 0.0539], ["Ga", 0.3332, 0.0015, 0.0539], ["Ga", 0.1669, 0.1666, 0.0539], ["Ga", 0.3338, 0.5011, 0.054], ["Ga", 0.4997, 0.8322, 0.0538], ["Ga", 0.5006, 0.3333, 0.0535], ["Ga", 0.6679, 0.6676, 0.0527], ["Ga", 0.8333, 0.0, 0.0543], ["Ga", 0.6677, 0.1669, 0.0546], ["Ga", 0.8332, 0.5008, 0.0535], ["Ga", 0.9993, 0.8322, 0.0535], ["Ga", 0.0006, 0.3338, 0.0544], ["N", 0.0, 0.5, 0.0672], ["N", 0.1667, 0.8333, 0.0672], ["N", 0.0, 0.0, 0.0672], ["N", 0.1667, 0.3333, 0.0672], ["N", 0.3333, 0.6667, 0.0672], ["N", 0.3333, 0.1667, 0.0672], ["N", 0.5, 0.5, 0.0672], ["N", 0.6667, 0.8333, 0.0672], ["N", 0.5, 0.0, 0.0672], ["N", 0.6667, 0.3333, 0.0672], ["N", 0.8333, 0.6667, 0.0672], ["N", 0.8333, 0.1667, 0.0672], ["Ga", 0.0, 0.5, 0.1078], ["Ga", 0.1667, 0.8333, 0.1078], ["Ga", 0.0, 0.0, 0.1078], ["Ga", 0.1667, 0.3333, 0.1078], ["Ga", 0.3333, 0.6667, 0.1078], ["Ga", 0.3333, 0.1667, 0.1078], ["Ga", 0.5, 0.5, 0.1078], ["Ga", 0.6667, 0.8333, 0.1078], ["Ga", 0.5, 0.0, 0.1078], ["Ga", 0.6667, 0.3333, 0.1078], ["Ga", 0.8333, 0.6667, 0.1078], ["Ga", 0.8333, 0.1667, 0.1078], ["N", 0.1667, 0.6667, 0.1211], ["N", 0.3333, 1.0, 0.1211], ["N", 0.1667, 0.1667, 0.1211], ["N", 0.3333, 0.5, 0.1211], ["N", 0.5, 0.8333, 0.1211], ["N", 0.5, 0.3333, 0.1211], ["N", 0.6667, 0.6667, 0.1211], ["N", 0.8333, 1.0, 0.1211], ["N", 0.6667, 0.1667, 0.1211], ["N", 0.8333, 0.5, 0.1211], ["N", 0.0, 0.8333, 0.1211], ["N", 1.0, 0.3333, 0.1211], ["Ga", 0.1667, 0.6667, 0.1618], ["Ga", 0.3333, 1.0, 0.1618], ["Ga", 0.1667, 0.1667, 0.1618], ["Ga", 0.3333, 0.5, 0.1618], ["Ga", 0.5, 0.8333, 0.1618], ["Ga", 0.5, 0.3333, 0.1618], ["Ga", 0.6667, 0.6667, 0.1618], ["Ga", 0.8333, 1.0, 0.1618], ["Ga", 0.6667, 0.1667, 0.1618], ["Ga", 0.8333, 0.5, 0.1618], ["Ga", 0.0, 0.8333, 0.1618], ["Ga", 1.0, 0.3333, 0.1618], ["N", 0.0, 0.5, 0.1751], ["N", 0.1667, 0.8333, 0.1751], ["N", 0.0, 0.0, 0.1751], ["N", 0.1667, 0.3333, 0.1751], ["N", 0.3333, 0.6667, 0.1751], ["N", 0.3333, 0.1667, 0.1751], ["N", 0.5, 0.5, 0.1751], ["N", 0.6667, 0.8333, 0.1751], ["N", 0.5, 0.0, 0.1751], ["N", 0.6667, 0.3333, 0.1751], ["N", 0.8333, 0.6667, 0.1751], ["N", 0.8333, 0.1667, 0.1751], ["Ga", 0.0, 0.5, 0.2157], ["Ga", 0.1667, 0.8333, 0.2157], ["Ga", 0.0, 0.0, 0.2157], ["Ga", 0.1667, 0.3333, 0.2157], ["Ga", 0.3333, 0.6667, 0.2157], ["Ga", 0.3333, 0.1667, 0.2157], ["Ga", 0.5, 0.5, 0.2157], ["Ga", 0.6667, 0.8333, 0.2157], ["Ga", 0.5, 0.0, 0.2157], ["Ga", 0.6667, 0.3333, 0.2157], ["Ga", 0.8333, 0.6667, 0.2157], ["Ga", 0.8333, 0.1667, 0.2157], ["N", 0.1667, 0.6667, 0.229], ["N", 0.3333, 1.0, 0.229], ["N", 0.1667, 0.1667, 0.229], ["N", 0.3333, 0.5, 0.229], ["N", 0.5, 0.8333, 0.229], ["N", 0.5, 0.3333, 0.229], ["N", 0.6667, 0.6667, 0.229], ["N", 0.8333, 1.0, 0.229], ["N", 0.6667, 0.1667, 0.229], ["N", 0.8333, 0.5, 0.229], ["N", 0.0, 0.8333, 0.229], ["N", 1.0, 0.3333, 0.229], ["H", 0.3333, 1.0, 0.2502], ["H", 0.1667, 0.1667, 0.2502], ["H", 0.3333, 0.5, 0.2502], ["H", 0.5, 0.8333, 0.2502], ["H", 0.6667, 0.6667, 0.2502], ["H", 0.6667, 0.1667, 0.2502], ["H", 0.8333, 0.5, 0.2502], ["H", 0.0, 0.8333, 0.2502], ["H", 1.0, 0.3333, 0.2502], ["O", 0.212, 0.951, 0.6588], ["O", 0.5418, 0.2631, 0.7193], ["O", 0.096, 0.0875, 0.7578], ["O", 0.6674, 0.1025, 0.6635], ["O", 0.9875, 0.4722, 0.9629], ["O", 0.7373, 0.0397, 0.711], ["O", 0.4912, 0.03, 0.7056], ["Nb", 0.8525, 0.3281, 0.9416], ["O", 0.7066, 0.8558, 0.6746], ["P", 0.232, 0.822, 0.6507], ["O", 0.7448, 0.4631, 0.6716], ["O", 0.9794, 0.9881, 0.9633], ["Nb", 0.8942, 0.0435, 0.938], ["O", 0.9025, 0.8528, 0.7737], ["O", 0.1939, 0.8425, 0.9629], ["O", 0.421, 0.9734, 0.7888], ["O", 0.2883, 0.0989, 0.7901], ["Nb", 0.8534, 0.6158, 0.9202], ["O", 0.5099, 0.5777, 0.8159], ["P", 0.5082, 0.1206, 0.7303], ["O", 0.1872, 0.1576, 0.6618], ["O", 0.3598, 0.0524, 0.7448], ["O", 0.6642, 0.657, 0.7039], ["Nb", 0.9403, 0.8458, 0.8104], ["O", 0.3825, 0.6884, 0.8518], ["P", 0.3001, 0.976, 0.7745], ["O", 0.9802, 0.3564, 0.9118], ["O", 0.6857, 0.8978, 0.9621], ["O", 0.3684, 0.8438, 0.6622], ["O", 0.9042, 0.6722, 0.8801], ["Nb", 0.6491, 0.4596, 0.7073], ["O", 0.3884, 0.8792, 0.9189], ["O", 0.1992, 0.3483, 0.9634], ["O", 0.2368, 0.5808, 0.8948], ["O", 0.4661, 0.4778, 0.962], ["O", 0.9258, 0.6659, 0.8191], ["O", 0.9657, 0.1667, 0.7288], ["O", 0.3587, 0.5417, 0.7099], ["O", 0.4907, 0.8014, 0.7137], ["O", 0.7884, 0.5262, 0.7287], ["O", 0.3411, 0.6363, 0.6186], ["Nb", 0.8967, 0.5929, 0.6484], ["O", 0.1631, 0.849, 0.7731], ["O", 0.3075, 0.6691, 0.961], ["O", 0.3301, 0.2153, 0.9608], ["O", 0.801, 0.0515, 0.7743], ["O", 0.0386, 0.1609, 0.9168], ["Nb", 0.512, 0.6618, 0.7365], ["O", 0.703, 0.2989, 0.9646], ["O", 0.251, 0.2967, 0.7875], ["O", 0.0863, 0.8898, 0.8423], ["O", 0.6822, 0.6317, 0.912], ["O", 0.8875, 0.1859, 0.9637], ["Nb", 0.0335, 0.194, 0.6411], ["P", 0.1668, 0.135, 0.7854], ["O", 0.0633, 0.0621, 0.8091], ["P", 0.3307, 0.3497, 0.9513], ["Nb", 0.8743, 0.9797, 0.7477], ["O", 0.8616, 0.3066, 0.7051], ["Nb", 0.0333, 0.7109, 0.8521], ["O", 0.6414, 0.7509, 0.8721], ["O", 0.8676, 0.7478, 0.6711], ["O", 0.1126, 0.5723, 0.8487], ["O", 0.8085, 0.8891, 0.9106], ["O", 0.6777, 0.3313, 0.6194], ["O", 0.2934, 0.1192, 0.6181], ["Nb", 0.5794, 0.9271, 0.6866], ["O", 0.2338, 0.7879, 0.8718], ["O", 0.8356, 0.6608, 0.6205], ["O", 0.165, 0.327, 0.6178], ["O", 0.9987, 0.0312, 0.622], ["O", 0.2146, 0.4005, 0.6693], ["O", 0.5253, 0.4882, 0.745], ["O", 0.5093, 0.0045, 0.9652], ["O", 0.9395, 0.1603, 0.6774], ["O", 0.5074, 0.0414, 0.6175], ["O", 0.5481, 0.7631, 0.9175], ["Nb", 0.6344, 0.0499, 0.7881], ["O", 0.6826, 0.8173, 0.748], ["O", 0.7829, 0.4302, 0.9177], ["O", 0.8797, 0.1904, 0.6217], ["O", 0.8456, 0.6548, 0.9583], ["O", 0.725, 0.0938, 0.9228], ["P", 0.4707, 0.6366, 0.63], ["O", 0.6969, 0.1785, 0.8119], ["Nb", 0.2283, 0.7439, 0.9368], ["P", 0.881, 0.185, 0.705], ["O", 0.8836, 0.8935, 0.7116], ["O", 0.2234, 0.815, 0.6189], ["O", 0.5473, 0.3761, 0.7935], ["O", 0.0964, 0.7012, 0.6629], ["O", 0.049, 0.6716, 0.9209], ["P", 0.2461, 0.6567, 0.8663], ["O", 0.4507, 0.4132, 0.6838], ["O", 0.5766, 0.8765, 0.8118], ["O", 0.9615, 0.5106, 0.623], ["O", 0.4292, 0.178, 0.6613], ["O", 0.4181, 0.6189, 0.7685], ["P", 0.7857, 0.7903, 0.6895], ["O", 0.3188, 0.3625, 0.9199], ["O", 0.6017, 0.7759, 0.6215], ["O", 0.4543, 0.6232, 0.662], ["O", 0.6136, 0.1309, 0.7518], ["Nb", 0.4492, 0.446, 0.7827], ["P", 0.2777, 0.1085, 0.6496], ["Nb", 0.5855, 0.1795, 0.6427], ["O", 0.1487, 0.3206, 0.8676], ["Nb", 0.5717, 0.742, 0.8336], ["O", 0.7776, 0.8172, 0.826], ["P", 0.6672, 0.7559, 0.9031], ["Nb", 0.1518, 0.3636, 0.9012], ["O", 0.4855, 0.5133, 0.6192], ["P", 0.356, 0.475, 0.6817], ["Nb", 0.5688, 0.9383, 0.9368]]}, "definitions": "The barrier for holes is the channel's valence edge less the insulator's, and that for electrons is the insulator's conduction edge less the channel's. By our own rule, the glass's valence edge passes over one filled level for every 20 anions, which in oxides usually puts it 0.2 to 0.7 eV under the highest, and with nitrogen can put it further. Its conduction edge passes over up to as many empty levels that are spread over fewer than ten atoms.", "run_times": ["r²SCAN and HSE06 on the channel's crystal (4 atoms): 11 s on 16 vCPUs (Intel Xeon).", "melt, quench and vibrations of the glass with PET-MAD, 6 runs (105 atoms): 1,366 to 2,475 s each on 4 vCPUs (AMD EPYC).", "r²SCAN relaxation of the glass in the DFT code, 6 runs (105 atoms): 176 to 1,262 s each on 16 vCPUs (AMD EPYC, Intel Xeon).", "levels of the glass in the DFT code, once with HSE06 and twice with dielectric-dependent PBE0, 6 runs (105 atoms): 277 to 709 s each on 16 vCPUs (AMD EPYC, Intel Xeon).", "melt and quench of the insulator on the channel with PET-MAD, 10 runs (282 atoms): 1,297 to 1,551 s each on 16 vCPUs (AMD EPYC).", "r²SCAN relaxation of the stack in the DFT code, 10 runs (372 atoms): 467 to 1,531 s each on 16 vCPUs (Intel Xeon)."]}